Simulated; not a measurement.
{"formula": "Ta3FeB7", "space_group": "Cmcm", "property": "magnetic ground state among collinear orders", "method": {"name": "r²SCAN", "program": "dft", "known_error": "On metals of V to Ni other than oxides and halides in our tests, it told rightly whether a magnet has a net moment or is an antiferromagnet in 82 of 96, made strong magnets' net moments 14% too large on average, and gave moments to 13 of 22 that have no magnetic order. Its competing phases and elements may have used any of our builds. Put on one zero, their energies agreed within 0.13 meV per atom in nine of ten, but about one magnetic run in fifty ended in another state."}, "notes": ["The values leave out spin–orbit coupling.", "r²SCAN puts the magnetic metals Cr, Fe and Co too low in energy beside many of their compounds, so one that has been made can seem unstable, most of all where that element is among its competing phases."], "values": {"magnetic_order": "none", "kind_of_order_is_decided_in_this_method": true, "net_moment_μB_per_formula_unit": 0.0}, "structure": {"cell": {"a": 3.158, "b": 14.24, "c": 8.74}, "sites": [["Ta", "4c", 0, 0.2494, 0.25], ["Ta", "8f", 0, 0.1071, 0.5543], ["Fe", "4c", 0, 0.0493, 0.25], ["B", "4c", 0, 0.4317, 0.25], ["B", "8f", 0, 0.2728, 0.5337], ["B", "8f", 0, 0.368, 0.6513], ["B", "8f", 0, 0.4853, 0.5944]], "relaxed_in": "r²SCAN", "starting_structure": "a calculated one from the Alexandria database"}, "ground_state": {"method": "r²SCAN", "program": "dft", "energy_above_hull_meV_per_atom": 51}, "notes_on_the_results": {"notes": ["No lower state came from starting with parallel or opposed spins."]}}